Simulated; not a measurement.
{"formula": "In2O3", "space_group": "Ia-3", "property": "point defect", "of": {"defect": "Se on O's site"}, "method": {"name": "r²SCAN supercell at one k-point, searched from several starting structures in PBEsol, relaxed in VASP, given its energies by single points in our DFT code, corrected for its size, and set against HSE06's band edges, with VASP's changes of energy in a larger supercell of 160 atoms", "program": "VASP 6.6.1 for the supercells' structures, with our DFT code for their energies, our DFT code for the band edges and the permittivity, and pydefect 0.10.1 for the correction", "known_error": "This sort of defect wasn't checked systematically, but donors' levels deeper than 0.1 eV were 0.4 eV from measured ones on average, and anion vacancies' 0.6 eV; formation energies were 0.5 eV off for Schottky and Frenkel pairs, nearly all in halides, and a like calculation of neutral oxygen vacancies was 0.8 eV off; those tests had no larger supercell. All those tests but the oxygen vacancies' had VASP's energies for the supercells, and not our DFT code's. The cells weren't relaxed again in our DFT code, which would usually change the energies only slightly. A capture's relaxation and emission peak are more sensitive to that."}, "notes": ["The remaining notes are on the crystal's structure and ground state.", "The gap of an oxide of Zn, Cd, In or tetravalent Sn in r²SCAN is often half the real one."], "structure": {"cell": {"a": 10.158}, "sites": [["In", "8a", 0, 0, 0], ["In", "24d", 0.2839, 0, 0.25], ["O", "48e", 0.0954, 0.1402, 0.6321]], "relaxed_in": "r²SCAN", "starting_structure": "a measured one from the Crystallography Open Database"}, "values": {"host_band_gap_eV": 2.6, "stable_charges": [4, 2, 0], "further_charges_may_be_stable": true, "transition_levels": [{"charges": "+4/+2", "above_valence_band_eV": 1.1, "below_conduction_band_eV": 1.49}, {"charges": "+2/0", "above_valence_band_eV": 1.65, "below_conduction_band_eV": 0.95}], "formation_energy_with_fermi_level_at_valence_band_top_eV": {"+4": null, "+2": -0.79, "+1": 1.04, "0": 2.51}, "formation_energy_with_fermi_level_in_mid_gap_eV": 1.81, "growth_for_these_energies": {"favours_the_defect": "most", "chemical_potentials_from_elements_at_0_K_eV": {"Se": 0.0, "O": -1.93}, "in_equilibrium_with": ["solid In₂Se₃ from the Materials Project"]}, "capture_of_a_carrier": {"charge_before": 0, "captures": "hole", "zero_phonon_line_eV": 1.47, "relaxation_energy_eV": null, "mean_phonon_energy_meV": null, "huang_rhys_factor": null, "classical_barrier_to_nonradiative_capture_eV": null, "emission_peak_if_radiative_eV": null, "emission_width_at_300_K_eV": null}}, "ground_state": {"method": "r²SCAN", "program": "our DFT code", "energy_above_hull_meV_per_atom": 0, "magnetic_order": "none"}, "notes_on_the_results": {"notes": ["Charges from +4 to −2 were calculated, in a supercell of 80 atoms whose images lie 10.2 Å apart. There, at one mean-value k-point, away from Γ, VASP relaxed 50 defect structures with PBEsol, and then, with r²SCAN, the best at each charge that the defect held. A relaxation stops, often at its first step in the second functional, once it is predicted to gain under 4 meV more in the first or 8 meV in the second, and that gain is counted. One that runs out of steps may have up to 50 meV left. The size correction (after Kumagai and Oba) uses a static permittivity of 10.5.", "Aligned by the mean electrostatic potential, HSE06's valence-band top lies 0.72 eV below r²SCAN's, and its conduction-band bottom 0.21 eV above r²SCAN's, whose gap is 1.66 eV with the supercell's settings. Unless it is said below, a deep level stays put while those edges move, so its depth changes by that edge's shift.", "The formation energies and levels are from single points in our DFT code with r²SCAN, at the same k-point, on the structures that VASP relaxed: the perfect cell's and the defect's at charges of +4, +3, +2, +1 and 0, and also as the trapped hole distorts it. The elements' energies are our DFT code's too, as the chemical potentials are. The structures, the spins, the orbitals that decide which states count, the changes in the larger supercell and the relaxation that follows a capture are VASP's. So are r²SCAN's own gap and band edges above, and the energy by which the perfect crystal traps a carrier, which therefore compares only roughly with the energies here.", "With r²SCAN, VASP also relaxed the states that are stable or nearly so in a larger supercell, of 160 atoms whose images lie 14.4 Å apart, and corrected them likewise. That changed their energies by +0.02 eV at +4, +0.08 eV at +3, +0.06 eV at +2, −0.01 eV at +1, +0.11 eV at +1 with the hole trapped and −0.07 eV at 0. The results include those changes, while the structures, the relaxation that follows a capture and any other state's energy are the first cell's. Counting from the valence-band top, the first cell alone gave (+4/+2) at 1.09 eV; (+2/0) at 1.71 eV.", "The level (+4/+2) takes more than one electron at once (negative U), and there the charge +3 lies 1.30 eV higher. The level (+2/0) takes more than one electron at once (negative U), and there the charge +1 lies 0.18 eV higher.", "At a charge of 0, it has 4 In at 2.41 to 2.56 Å and 2 O at 2.81 to 2.93 Å, where O had 4 In at 2.14 to 2.23 Å and 2 O at 2.83 to 2.96 Å, and lies 0.3 Å off the site. At a charge of +2, it has 1 O at 1.86 Å, where O had 4 In at 2.14 to 2.23 Å (of which 4 In are now 2.44 to 3.24 Å away), and lies 0.9 Å off the site. At a charge of +4, it has 2 O at 1.78 Å, where O had 4 In at 2.14 to 2.23 Å (of which 4 In are now 2.65 to 3.78 Å away), and lies 1.8 Å off the site, and one In atom has moved 1.6 Å away from the defect's site.", "At a charge of 0 the defect can capture a hole from the valence-band top, which frees 1.47 eV. The energy that the atoms then give to phonons is uncertain, since before they move the captured carrier may lie partly in a band, so it isn't given, and nor is what follows from it. Any error in HSE06's gap passes into these energies. This capture is at the level (+1/0), 1.47 eV above the valence-band top and 1.12 eV below the conduction-band bottom. That isn't among the levels above, since the state at a charge of +1 misses being stable by 0.18 eV where it comes nearest. In that state, with one unpaired electron and 70% of the atoms' spin on one O and one Se, it has 4 In at 2.42 to 2.82 Å and 2 O at 2.42 to 2.91 Å, where O had 4 In at 2.14 to 2.23 Å and 1 O at 2.83 Å, and lies 0.6 Å off the site. The hole is taken from its band's edge, though by this method it first traps itself in this crystal, by 0.34 eV, which would lower the zero-phonon line by as much.", "With the Fermi level at the valence-band top, the formation energy is −0.59 eV at a charge of +3. By these runs that charge is never stable.", "O₂ is taken as no richer than at 1000 K and 1 bar, and all else is at 0 K. With the Fermi level less than 0.75 eV above the valence-band top its energy is below zero, so it would form until it had pushed the Fermi level back.", "The size correction reaches 2.8 eV in the first supercell, so the energy at a charge of +4 is less sure. No charge more positive than +4 was calculated, though it may reach one, so a level may be missing, and the formation energy too high. An electron that might trap itself beside it wasn't sought. Only the nearest neighbours are listed, so longer bonds may be left out. HSE06 often makes so wide a gap too narrow, by a few tenths of an eV or, in the widest, by over 2 eV, so levels may lie further from one edge or both than is given, and one just inside the true gap may be missed. The edges' error also passes into the formation energies of charged states, and of those with a shallow or localised carrier.", "The functionals r²SCAN and HSE06 agree that this defect can turn positive (a donor level), and that it is stable at a charge of +4, +2 and 0. A level counts here however deep it is, and needn't dope the crystal. Further charges may be stable in each. Of the levels that can be compared, (+4/+2) differs most: r²SCAN and HSE06 put it 42% and 42% of the way up their gaps, and differ by under 1% of the gap. These results aren't independent: the hybrid starts from r²SCAN's structures and spins and tries no other charge, and r²SCAN takes HSE06's band edges. The defect wasn't calculated in DD-RSH-CAM. The programs differ too, since r²SCAN's energies are our DFT code's and a hybrid's are VASP's, which can account for part of any disagreement. In r²SCAN, the two programs put this defect's levels up to 0.03 eV apart, or 1.2% of the gap.", "This study doesn't settle the formation energy at a charge of +4, so no value is given for it."]}, "run_times": {"this_property": ["Our DFT code, r²SCAN single point, 8 runs: from 7 s (40 atoms, 3×3×3 k-mesh) to 87 s (80 atoms, 1 k-point, spin-polarised, charged cell) on 4 vCPUs, summing to 5.4 min.", "Our DFT code, HSE06 single point with band energies (40 atoms, 3×3×3 k-mesh, bands at 4 k-points): 1.7 min on 32 vCPUs (AMD EPYC).", "Our DFT code, r²SCAN single point with band energies, 2 runs (40 atoms, 32 k-points): 18 s (bands at 4 k-points) and 50 s (bands at 12 k-points) on 4 vCPUs.", "Our DFT code, r²SCAN DFPT Γ-point phonons, permittivity and Born charges with their ground state (40 atoms, 3×3×3 k-mesh, further k-points of its own for the field's response): 2.6 min on 16 vCPUs (AMD EPYC).", "pydefect, finite-size charge corrections, 64 runs: 2 to 6 s each on 4 vCPUs, summing to 2.4 min.", "Its runs, timed or not, include those on the perfect crystal, and any on an element, but not those behind its hull of competing phases."]}}